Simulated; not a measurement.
{"formula": "Sr2BN2Br", "space_group": "R-3m", "property": "electronic permittivity and Born charges", "method": {"name": "HSE06 perturbation theory, with the ions held, on the structure from r²SCAN", "program": "dft", "known_error": "In our tests of HSE06 on 19 crystals without moments, the electronic permittivity was typically 2% from the measured one, and at worst 35% too low."}, "notes": ["The indices and the reflectance, at normal incidence, hold well below the gap and above the vibrations, and the polarisability is by Clausius and Mossotti's relation. A single permittivity is a mean over directions, and the single index and the reflectance follow from the mean electronic permittivity. The principal indices are listed lowest first, and the birefringence is their spread.", "Tensors have x along a and y in the plane of a and b, and a Born tensor is that of the atom at its site's listed position, with a row for each direction of the field.", "The structure's stability wasn't tested in HSE06.", "The remaining notes are on the crystal's structure and ground state.", "The gap in r²SCAN is typically 20 to 30% too narrow, by our tests."], "structure": {"cell": {"a": 4.121, "c": 26.585}, "sites": [["Sr", "6c", 0, 0, 0.252], ["B", "3a", 0, 0, 0], ["N", "6c", 0, 0, 0.0505], ["Br", "3b", 0, 0, 0.5]], "relaxed_in": "r²SCAN", "starting_structure": "a calculated one from the Materials Project"}, "values": {"electronic_permittivity": 3.27, "refractive_index": 1.81, "principal_refractive_indices": [1.779, 1.779, 1.867], "birefringence": 0.088, "reflectance_below_the_gap": 0.083, "electronic_polarisability_Å3_per_formula_unit": 13.4, "electronic_permittivity_tensor": [[3.17, 0, 0], [0, 3.17, 0], [0, 0, 3.49]], "born_charges_e": [{"site": "Sr", "mean": 2.35, "tensor": [[2.46, 0, 0], [0, 2.46, 0], [0, 0, 2.15]]}, {"site": "B", "mean": 0.88, "tensor": [[-0.23, 0, 0], [0, -0.23, 0], [0, 0, 3.1]]}, {"site": "N", "mean": -2.16, "tensor": [[-1.76, 0, 0], [0, -1.76, 0], [0, 0, -2.95]]}, {"site": "Br", "mean": -1.28, "tensor": [[-1.17, 0, 0], [0, -1.17, 0], [0, 0, -1.51]]}]}, "ground_state": {"method": "r²SCAN", "program": "dft", "energy_above_hull_meV_per_atom": 0, "magnetic_order": "none"}, "notes_on_the_results": {"notes": ["The field's first k-mesh was too coarse, so HSE06's response is from a finer one."]}, "run_times": {"this_property": ["HSE06 single point (6 atoms, 25 k-points): 5 s on 16 vCPUs (AMD EPYC).", "HSE06 DFPT permittivity and Born charges with their ground state (6 atoms, 25 k-points): 2.1 min on 16 vCPUs (AMD EPYC).", "HSE06 DFPT permittivity and Born charges with their ground state (6 atoms, 100 k-points, 240-point k-mesh for the field's response in a reduced basis, 768-point k-mesh for the sum of the electric susceptibility, 3×3×3 k-mesh for the exact exchange in that response): 14 min on 32 vCPUs (AMD EPYC).", "Together these used 8.0 vCPU-hours."]}}